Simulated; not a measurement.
{"material": "LaTe on 3C-SiC(110)", "family": "contacts to silicon carbide", "design": {"semiconductor": "3C-SiC", "face": "(110)", "contact": "LaTe"}, "name": "LaTe on 3C-SiC(110)", "semiconductor": "3C-SiC", "semiconductor_face": "(110)", "contact": "LaTe", "contact_structure": "relaxed from COD 4344351", "contact_space_group": "Fm-3m", "spin": "none, so any magnetic order is left out", "terminating_element": null, "segregated_element": null, "method": "Periodic cells of alternating semiconductor and contact, each with two interfaces and its own orientation of the contact, which takes the strain. The learned potential PET-MAD chose each cell's endings and arrangement. Our DFT code then relaxed all but the semiconductor's middle in r²SCAN (PAW, 480 eV). A barrier joins r²SCAN's Fermi level to the bulk's HSE06 band edges through the electrostatic potential in that middle, with spin–orbit coupling in the valence edge. It and the interface energy are means of the cell's two interfaces. The interface energy is against the bulk semiconductor and the strained contact, whose strain energy is the learned potential's, at the chemical potentials given, which are in the middle of any range that is left free, and against the pure element for any added atoms. That with no reservoir has each cell at the potentials that favour it least, of those that the two crystals allow. A relaxation has settled once its forces are under 0.12 eV/Å and the next step promises under 0.03 eV, or once they are under 0.35 eV/Å and two steps have gained under 0.03 eV.", "check_against_measurements": {"summary": "This method failed its comparison with measurements on such contacts. Against 8 published barriers of cleanly laid or reacted contacts on bare 6H-SiC, it was 0.39 eV off (root mean square), and 0.18 eV too high on average. Seven more, on oxygen-covered 3C-SiC, were 0.71 eV too low. Over all 15, the difference between two contacts was 0.51 eV off, which is worse than the 0.41 eV of predicting none, and had the right sign in only 12 of 23 pairs that differ by 0.2 eV or more. Most compounds, and interface energies, are unchecked. The calculated gaps are 0.11 to 0.14 eV under the measured ones in Hara's thesis (Kyoto University). So these values are this method's, and aren't known to be a real contact's.", "properties": {}}, "notes": ["every interface is clean and at 0 K; the search lets the outer 3 to 4 Å of each crystal mix, which for a reactive metal can take up most or all of the contact, as that may be only 11 Å thick", "the search is short and can miss the lowest arrangement, and the barriers have no image lowering or band bending", "the k-mesh is shifted to leave out the zone's centre, so states at a band's very edge aren't sampled; a negative barrier means that the Fermi level lies in the band, and its size is rough", "VASP supplied the band edges' small steps from the k-mesh to the true extrema, and the spin–orbit shift"], "electron_barrier_eV": 0.8, "hole_barrier_eV": 1.42, "hse06_band_gap_eV": 2.22, "interface_energy_J_per_m2": 2.18, "interface_energy_with_no_reservoir_J_per_m2": 2.2, "values_are": "means over the cells", "cells_without_a_result": 0, "barrier_standard_error_eV": 0.19, "barrier_standard_error_is": "from the 0.27 eV by which such a contact's cells usually scatter", "chemical_potentials_against_the_elements_eV": {"Si": -0.36, "C": -0.36, "La": -1.84, "Te": -1.84}, "cells": [{"contact_face": "(110)", "contact_strains_percent": [-5.2, -5.2], "area_angstrom2": 53.6, "formula": "C48La12Si48Te12", "electron_barrier_eV": 0.83, "hole_barrier_eV": 1.39, "interface_energy_J_per_m2": 2.14, "k_mesh": [4, 4, 1], "largest_force_eV_per_angstrom": 0.086, "relaxation_settled": true, "thickest_mixed_layer_angstrom": 0.0, "contact_atoms": 24, "contact_atoms_over_3.6_angstrom_from_the_semiconductors": 16, "structure_from_the_learned_potential": {"lattice_angstrom": [[6.157, 4.354, 0.0], [-6.157, 4.354, 0.0], [1.524, -0.011, 34.282]], "species": ["Te", "Te", "La", "La", "Te", "Te", "La", "La", "C", "C", "C", "C", "Si", "Si", "Si", "Si", "C", "C", "Si", "Si", "Si", "Si", "C", "C", "Si", "C", "Si", "C", "Si", "C", "Si", "C", "Si", "C", "Si", "C", "Si", "C", "Si", "C", "Si", "C", "Si", "C", "Si", "C", "Si", "C", "Si", "C", "Si", "C", "Si", "C", "Si", "C", "Si", "C", "Si", "C", "Si", "C", "Si", "C", "Si", "C", "Si", "C", "Si", "C", "Si", "C", "Si", "C", "Si", "C", "Si", "C", "Si", "C", "Si", "C", "Si", "C", "Si", "C", "Si", "C", "C", "C", "Si", "Si", "Si", "Si", "C", "C", "Si", "Si", "Si", "Si", "C", "C", "C", "C", "La", "La", "Te", "Te", "La", "La", "Te", "Te", "La", "La", "Te", "Te", "La", "La", "Te", "Te"], "cartesian_positions_angstrom": [[-4.609, 3.474, -13.66], [1.548, 3.474, -13.66], [-1.533, 3.498, -13.481], [4.625, 3.498, -13.481], [-1.531, 5.689, -10.998], [-1.531, 1.335, -10.998], [1.538, 4.067, -10.424], [-4.619, 4.067, -10.424], [-3.12, 3.272, -8.469], [3.037, 3.272, -8.47], [0.043, 7.627, -8.47], [0.043, 3.273, -8.47], [-1.538, 6.706, -8.433], [-1.539, 2.352, -8.432], [1.54, 2.17, -8.339], [1.54, 6.524, -8.339], [-1.54, 5.445, -6.997], [-1.539, 1.092, -6.995], [-3.077, 4.343, -6.956], [3.081, 4.343, -6.958], [-0.002, -0.011, -6.957], [-0.002, 4.344, -6.957], [-4.618, 5.401, -6.873], [1.539, 5.401, -6.873], [1.539, 6.539, -5.373], [-0.007, 3.269, -5.393], [-1.539, 6.528, -5.398], [-3.07, 3.268, -5.392], [-1.538, 2.176, -5.397], [3.088, 3.27, -5.393], [1.541, 2.186, -5.373], [-0.009, 7.623, -5.393], [-3.079, 4.354, -3.848], [1.539, 5.442, -3.848], [0.0, 0.0, -3.848], [-1.539, 5.442, -3.848], [0.0, 4.354, -3.848], [-1.539, 1.088, -3.848], [3.079, 4.354, -3.848], [1.539, 1.088, -3.848], [-1.539, 6.531, -2.309], [-3.079, 3.265, -2.309], [1.539, 2.177, -2.309], [0.0, 7.619, -2.309], [1.539, 6.531, -2.309], [0.0, 3.265, -2.309], [-1.539, 2.177, -2.309], [3.079, 3.265, -2.309], [-6.157, 4.354, -0.77], [-1.539, 5.442, -0.77], [3.079, 4.354, -0.77], [1.539, 1.088, -0.77], [-3.079, 4.354, -0.77], [1.539, 5.442, -0.77], [0.0, 4.354, -0.77], [-1.539, 1.088, -0.77], [1.539, 2.177, 0.77], [0.0, 7.619, 0.77], [-1.539, 2.177, 0.77], [3.079, 3.265, 0.77], [-1.539, 6.531, 0.77], [-3.079, 3.265, 0.77], [1.539, 6.531, 0.77], [0.0, 3.265, 0.77], [3.079, 4.354, 2.309], [1.539, 1.088, 2.309], [0.0, 4.354, 2.309], [-1.539, 1.088, 2.309], [-6.157, 4.354, 2.309], [-1.539, 5.442, 2.309], [-3.079, 4.354, 2.309], [1.539, 5.442, 2.309], [-1.539, 2.177, 3.848], [3.079, 3.265, 3.848], [1.539, 6.531, 3.848], [0.0, 3.265, 3.848], [1.539, 2.177, 3.848], [0.0, 7.619, 3.848], [-1.539, 6.531, 3.848], [-3.079, 3.265, 3.848], [0.002, 4.363, 5.373], [-1.546, 1.092, 5.392], [-3.078, 4.352, 5.397], [1.55, 5.445, 5.392], [3.08, 4.351, 5.398], [-4.609, 5.446, 5.392], [0.002, 0.008, 5.374], [-1.547, 5.445, 5.392], [-0.0, 7.576, 6.872], [-0.002, 3.223, 6.871], [1.539, 2.165, 6.959], [-1.541, 2.164, 6.958], [-1.541, 6.519, 6.958], [1.54, 6.519, 6.958], [3.078, 3.266, 6.995], [-3.078, 3.267, 6.995], [0.002, -0.011, 8.341], [0.001, 4.342, 8.341], [3.079, 4.526, 8.43], [-3.078, 4.526, 8.431], [-1.496, 1.091, 8.47], [-1.496, 5.445, 8.469], [1.498, 1.092, 8.47], [1.497, 5.446, 8.469], [0.0, 1.894, 10.421], [0.0, 6.248, 10.421], [-3.082, 3.502, 11.003], [3.076, 3.503, 11.003], [3.076, 5.665, 13.475], [-3.081, 5.665, 13.475], [-0.001, 1.287, 13.656], [-0.001, 5.641, 13.656], [0.0, 7.84, 16.085], [0.0, 3.486, 16.085], [-3.078, 3.486, 15.827], [3.079, 3.486, 15.827], [3.074, 5.659, 18.197], [-3.084, 5.659, 18.197], [-0.004, 1.312, 18.454], [-0.004, 5.666, 18.454]]}, "structure_relaxed_in_r2scan": {"lattice_angstrom": [[6.157, 4.354, 0.0], [-6.157, 4.354, 0.0], [1.531, 0.002, 34.349]], "species": ["Te", "Te", "La", "La", "Te", "Te", "La", "La", "C", "C", "C", "C", "Si", "Si", "Si", "Si", "C", "C", "Si", "Si", "Si", "Si", "C", "C", "Si", "C", "Si", "C", "Si", "C", "Si", "C", "Si", "C", "Si", "C", "Si", "C", "Si", "C", "Si", "C", "Si", "C", "Si", "C", "Si", "C", "Si", "C", "Si", "C", "Si", "C", "Si", "C", "Si", "C", "Si", "C", "Si", "C", "Si", "C", "Si", "C", "Si", "C", "Si", "C", "Si", "C", "Si", "C", "Si", "C", "Si", "C", "Si", "C", "Si", "C", "Si", "C", "Si", "C", "Si", "C", "C", "C", "Si", "Si", "Si", "Si", "C", "C", "Si", "Si", "Si", "Si", "C", "C", "C", "C", "La", "La", "Te", "Te", "La", "La", "Te", "Te", "La", "La", "Te", "Te", "La", "La", "Te", "Te"], "cartesian_positions_angstrom": [[-4.613, 3.447, -13.676], [1.544, 3.447, -13.676], [-1.534, 3.467, -13.496], [4.623, 3.467, -13.496], [-1.539, 5.674, -11.073], [-1.539, 1.32, -11.073], [1.541, 4.096, -10.407], [-4.616, 4.096, -10.407], [-3.119, 3.276, -8.472], [3.038, 3.276, -8.472], [0.042, 7.63, -8.472], [0.042, 3.276, -8.473], [-1.538, 6.721, -8.417], [-1.538, 2.368, -8.417], [1.54, 2.168, -8.33], [1.54, 6.521, -8.33], [-1.539, 5.45, -6.996], [-1.538, 1.096, -6.997], [-3.079, 4.347, -6.952], [3.078, 4.347, -6.952], [0.002, -0.006, -6.953], [0.002, 4.347, -6.953], [-4.617, 5.404, -6.864], [1.54, 5.404, -6.864], [1.54, 6.542, -5.366], [-0.007, 3.27, -5.389], [-1.539, 6.533, -5.396], [-3.071, 3.27, -5.389], [-1.539, 2.179, -5.397], [3.086, 3.27, -5.389], [1.539, 2.188, -5.366], [-0.007, 7.623, -5.389], [-3.079, 4.354, -3.848], [1.539, 5.442, -3.848], [0.0, 0.0, -3.848], [-1.539, 5.442, -3.848], [0.0, 4.354, -3.848], [-1.539, 1.088, -3.848], [3.079, 4.354, -3.848], [1.539, 1.088, -3.848], [-1.539, 6.531, -2.309], [-3.079, 3.265, -2.309], [1.539, 2.177, -2.309], [0.0, 7.619, -2.309], [1.539, 6.531, -2.309], [0.0, 3.265, -2.309], [-1.539, 2.177, -2.309], [3.079, 3.265, -2.309], [-6.157, 4.354, -0.77], [-1.539, 5.442, -0.77], [3.079, 4.354, -0.77], [1.539, 1.088, -0.77], [-3.079, 4.354, -0.77], [1.539, 5.442, -0.77], [0.0, 4.354, -0.77], [-1.539, 1.088, -0.77], [1.539, 2.177, 0.77], [0.0, 7.619, 0.77], [-1.539, 2.177, 0.77], [3.079, 3.265, 0.77], [-1.539, 6.531, 0.77], [-3.079, 3.265, 0.77], [1.539, 6.531, 0.77], [0.0, 3.265, 0.77], [3.079, 4.354, 2.309], [1.539, 1.088, 2.309], [0.0, 4.354, 2.309], [-1.539, 1.088, 2.309], [-6.157, 4.354, 2.309], [-1.539, 5.442, 2.309], [-3.079, 4.354, 2.309], [1.539, 5.442, 2.309], [-1.539, 2.177, 3.848], [3.079, 3.265, 3.848], [1.539, 6.531, 3.848], [0.0, 3.265, 3.848], [1.539, 2.177, 3.848], [0.0, 7.619, 3.848], [-1.539, 6.531, 3.848], [-3.079, 3.265, 3.848], [-0.0, 4.365, 5.366], [-1.546, 1.093, 5.389], [-3.079, 4.356, 5.396], [1.546, 5.446, 5.389], [3.079, 4.357, 5.396], [-4.611, 5.446, 5.389], [-0.0, 0.012, 5.366], [-1.546, 5.447, 5.388], [-0.0, 7.58, 6.864], [0.001, 3.226, 6.864], [1.539, 2.17, 6.952], [-1.538, 2.171, 6.952], [-1.539, 6.524, 6.952], [1.538, 6.524, 6.952], [3.078, 3.273, 6.995], [-3.079, 3.273, 6.995], [-0.0, -0.009, 8.328], [-0.0, 4.345, 8.328], [3.078, 4.543, 8.417], [-3.079, 4.543, 8.416], [-1.499, 1.099, 8.47], [-1.498, 5.453, 8.47], [1.498, 1.099, 8.471], [1.498, 5.453, 8.47], [-0.0, 1.922, 10.403], [-0.0, 6.276, 10.402], [-3.08, 3.495, 11.064], [3.078, 3.495, 11.064], [3.077, 5.642, 13.486], [-3.08, 5.642, 13.486], [-0.002, 1.268, 13.664], [-0.002, 5.622, 13.664], [-0.001, 7.823, 16.104], [-0.001, 3.47, 16.104], [-3.08, 3.473, 15.866], [3.077, 3.473, 15.866], [3.076, 5.648, 18.226], [-3.081, 5.648, 18.226], [-0.002, 1.296, 18.467], [-0.002, 5.65, 18.467]]}}, {"contact_face": "(311)", "contact_strains_percent": [1.1, -5.2], "area_angstrom2": 67.0, "formula": "C63La12Si64Te12", "electron_barrier_eV": 0.76, "hole_barrier_eV": 1.46, "interface_energy_J_per_m2": 2.22, "rough_electron_barriers_at_the_semiconductors_upper_and_lower_faces_from_the_field_in_its_middle_eV": [0.95, 0.57], "k_mesh": [4, 4, 1], "largest_force_eV_per_angstrom": 0.186, "relaxation_settled": true, "thickest_mixed_layer_angstrom": 0.0, "contact_atoms": 24, "contact_atoms_over_3.6_angstrom_from_the_semiconductors": 14, "structure_from_the_learned_potential": {"lattice_angstrom": [[-6.157, 4.354, 0.0], [-3.079, -8.707, 0.0], [0.8, -0.337, 33.279]], "species": ["Te", "Te", "Te", "La", "La", "Te", "La", "C", "C", "C", "Si", "Si", "Si", "Si", "C", "Si", "Si", "C", "Si", "C", "Si", "Si", "C", "C", "C", "Si", "Si", "C", "C", "C", "C", "Si", "Si", "Si", "Si", "C", "Si", "C", "Si", "C", "Si", "C", "Si", "C", "Si", "C", "Si", "C", "Si", "C", "Si", "C", "Si", "C", "Si", "C", "Si", "C", "Si", "C", "Si", "C", "Si", "C", "Si", "C", "Si", "C", "Si", "C", "Si", "C", "Si", "C", "Si", "C", "Si", "C", "Si", "C", "Si", "C", "Si", "C", "Si", "C", "Si", "C", "Si", "C", "Si", "C", "Si", "C", "Si", "C", "Si", "C", "Si", "C", "Si", "C", "Si", "C", "Si", "C", "Si", "C", "Si", "C", "Si", "C", "Si", "C", "C", "C", "Si", "Si", "Si", "C", "C", "Si", "Si", "C", "Si", "Si", "Si", "C", "Si", "C", "C", "C", "C", "Si", "La", "La", "La", "Te", "Te", "Te", "Te", "La", "La", "Te", "Te", "La", "La", "Te", "Te", "La", "La"], "cartesian_positions_angstrom": [[-6.109, -4.87, -14.017], [-4.551, -0.604, -14.117], [-2.457, -6.199, -12.8], [-3.532, -3.311, -12.563], [-2.129, 1.007, -12.522], [-6.66, 2.558, -12.114], [-6.243, -0.786, -10.948], [-4.592, -3.16, -10.095], [-4.642, -7.599, -10.066], [-7.675, -3.262, -9.994], [-3.094, -8.594, -9.954], [-3.302, 0.267, -9.846], [-6.118, -4.114, -9.784], [-2.842, -3.996, -9.763], [-6.162, 3.13, -8.616], [-4.577, -6.505, -8.548], [-4.525, 2.065, -8.524], [-6.126, -5.444, -8.509], [-1.658, -2.239, -8.477], [-3.059, -5.404, -8.462], [-4.639, -2.118, -8.463], [-7.696, -2.153, -8.457], [-6.179, -1.085, -8.47], [-3.113, -1.041, -8.446], [-4.595, -7.614, -6.979], [-6.158, 4.308, -6.972], [-6.164, -0.002, -6.961], [-4.621, -3.257, -6.938], [-7.71, -3.291, -6.939], [-4.618, 1.092, -6.918], [-1.545, -3.258, -6.902], [-6.155, -4.35, -6.918], [-3.081, -4.345, -6.903], [-3.071, 0.019, -6.908], [-4.623, -2.167, -5.388], [-6.151, -5.451, -5.398], [-4.621, 2.178, -5.39], [-6.164, -1.082, -5.395], [-1.54, -2.174, -5.38], [-3.08, -5.448, -5.382], [-4.605, -6.542, -5.402], [-3.075, -1.083, -5.382], [-7.699, -2.184, -5.391], [-6.159, 3.264, -5.403], [-3.079, 0.0, -3.848], [-4.618, -3.265, -3.848], [-6.157, -4.354, -3.848], [-4.618, 1.088, -3.848], [0.0, 0.0, -3.848], [-1.539, -3.265, -3.848], [-3.079, -4.354, -3.848], [-1.539, 1.088, -3.848], [-6.157, 0.0, -3.848], [-7.696, -3.265, -3.848], [-4.618, -6.531, -2.309], [-3.079, -1.088, -2.309], [-4.618, -2.177, -2.309], [-6.157, -5.442, -2.309], [-7.696, -2.177, -2.309], [-6.157, 3.265, -2.309], [-1.539, -2.177, -2.309], [-3.079, -5.442, -2.309], [-4.618, 2.177, -2.309], [-6.157, -1.088, -2.309], [-3.079, -4.354, -0.77], [-1.539, 1.088, -0.77], [-3.079, 0.0, -0.77], [-4.618, -3.265, -0.77], [-6.157, 0.0, -0.77], [-7.696, -3.265, -0.77], [0.0, 0.0, -0.77], [-1.539, -3.265, -0.77], [-6.157, -4.354, -0.77], [-4.618, 1.088, -0.77], [-1.539, -2.177, 0.77], [-3.079, -5.442, 0.77], [-4.618, -6.531, 0.77], [-3.079, -1.088, 0.77], [-4.618, 2.177, 0.77], [-6.157, -1.088, 0.77], [-7.696, -2.177, 0.77], [-6.157, 3.265, 0.77], [-4.618, -2.177, 0.77], [-6.157, -5.442, 0.77], [0.0, 0.0, 2.309], [-1.539, -3.265, 2.309], [-3.079, -4.354, 2.309], [-1.539, 1.088, 2.309], [-6.157, -4.354, 2.309], [-4.618, 1.088, 2.309], [-6.157, 0.0, 2.309], [-7.696, -3.265, 2.309], [-3.079, 0.0, 2.309], [-4.618, -3.265, 2.309], [-7.696, -2.177, 3.848], [-6.157, 3.265, 3.848], [-1.539, -2.177, 3.848], [-3.079, -5.442, 3.848], [-4.618, -2.177, 3.848], [-6.157, -5.442, 3.848], [-4.618, 2.177, 3.848], [-6.157, -1.088, 3.848], [-4.618, -6.531, 3.848], [-3.079, -1.088, 3.848], [-6.159, 0.005, 5.384], [-7.694, -3.269, 5.385], [-0.006, 0.007, 5.37], [-1.545, -3.267, 5.397], [-3.072, -0.001, 5.4], [-4.619, -3.256, 5.395], [-6.153, -4.353, 5.402], [-4.61, 1.087, 5.383], [-3.082, -4.349, 5.379], [-1.544, 1.1, 5.396], [-6.159, 3.212, 6.862], [-3.078, -5.467, 6.897], [-4.608, 2.165, 6.934], [-7.714, -2.202, 6.946], [-4.595, -2.168, 6.959], [-3.075, -1.08, 6.949], [-6.17, -1.119, 6.946], [-1.559, -2.18, 6.962], [-4.621, -6.547, 6.98], [-6.154, -5.436, 7.004], [-0.012, -0.019, 8.319], [-6.187, 0.096, 8.344], [-3.059, -4.335, 8.376], [-4.635, 1.072, 8.417], [-6.158, -4.165, 8.439], [-7.748, -3.274, 8.457], [-4.578, -3.242, 8.462], [-4.588, -7.637, 8.468], [-1.543, -3.223, 8.527], [-3.069, 0.041, 8.526], [-3.106, -6.848, 10.422], [-5.373, 2.08, 10.488], [-3.43, -2.65, 10.628], [-6.264, -0.958, 10.876], [-5.896, -4.927, 11.13], [-1.187, -1.389, 12.994], [-2.818, -5.839, 13.466], [-6.289, 0.057, 14.112], [-7.697, -4.327, 14.117], [-5.019, -2.762, 14.891], [-3.578, 1.581, 15.117], [-4.046, -5.538, 16.287], [-2.482, -1.194, 16.077], [-9.07, -4.036, 17.088], [-7.5, 0.404, 17.148], [-4.834, 1.932, 18.137], [-6.299, -2.464, 17.878]]}, "structure_relaxed_in_r2scan": {"lattice_angstrom": [[-6.157, 4.354, 0.0], [-3.079, -8.707, 0.0], [0.745, -0.373, 33.422]], "species": ["Te", "Te", "Te", "La", "La", "Te", "La", "C", "C", "C", "Si", "Si", "Si", "Si", "C", "Si", "Si", "C", "Si", "C", "Si", "Si", "C", "C", "C", "Si", "Si", "C", "C", "C", "C", "Si", "Si", "Si", "Si", "C", "Si", "C", "Si", "C", "Si", "C", "Si", "C", "Si", "C", "Si", "C", "Si", "C", "Si", "C", "Si", "C", "Si", "C", "Si", "C", "Si", "C", "Si", "C", "Si", "C", "Si", "C", "Si", "C", "Si", "C", "Si", "C", "Si", "C", "Si", "C", "Si", "C", "Si", "C", "Si", "C", "Si", "C", "Si", "C", "Si", "C", "Si", "C", "Si", "C", "Si", "C", "Si", "C", "Si", "C", "Si", "C", "Si", "C", "Si", "C", "Si", "C", "Si", "C", "Si", "C", "Si", "C", "Si", "C", "C", "C", "Si", "Si", "Si", "C", "C", "Si", "Si", "C", "Si", "Si", "Si", "C", "Si", "C", "C", "C", "C", "Si", "La", "La", "La", "Te", "Te", "Te", "Te", "La", "La", "Te", "Te", "La", "La", "Te", "Te", "La", "La"], "cartesian_positions_angstrom": [[-6.053, -4.856, -13.976], [-4.466, -0.583, -14.202], [-2.422, -6.134, -12.867], [-3.505, -3.251, -12.524], [-2.066, 1.011, -12.524], [-6.6, 2.586, -12.138], [-6.248, -0.765, -10.941], [-4.577, -3.178, -10.091], [-4.652, -7.608, -10.059], [-7.669, -3.257, -9.998], [-3.086, -8.591, -9.949], [-3.283, 0.256, -9.844], [-6.114, -4.106, -9.769], [-2.835, -4.01, -9.773], [-6.163, 3.13, -8.618], [-4.572, -6.504, -8.551], [-4.527, 2.081, -8.51], [-6.123, -5.438, -8.508], [-1.665, -2.235, -8.481], [-3.048, -5.4, -8.463], [-4.635, -2.124, -8.459], [-7.691, -2.153, -8.456], [-6.173, -1.089, -8.465], [-3.123, -1.034, -8.447], [-4.596, -7.614, -6.976], [-6.16, 4.312, -6.966], [-6.166, 0.002, -6.959], [-4.615, -3.261, -6.931], [-7.713, -3.287, -6.934], [-4.618, 1.094, -6.912], [-1.548, -3.257, -6.897], [-6.156, -4.341, -6.914], [-3.078, -4.352, -6.898], [-3.075, 0.019, -6.91], [-4.621, -2.167, -5.387], [-6.153, -5.453, -5.399], [-4.624, 2.175, -5.388], [-6.162, -1.084, -5.396], [-1.54, -2.176, -5.378], [-3.079, -5.45, -5.378], [-4.606, -6.543, -5.402], [-3.074, -1.082, -5.382], [-7.699, -2.184, -5.388], [-6.161, 3.262, -5.402], [-3.079, 0.0, -3.848], [-4.618, -3.265, -3.848], [-6.157, -4.354, -3.848], [-4.618, 1.088, -3.848], [0.0, 0.0, -3.848], [-1.539, -3.265, -3.848], [-3.079, -4.354, -3.848], [-1.539, 1.088, -3.848], [-6.157, 0.0, -3.848], [-7.696, -3.265, -3.848], [-4.618, -6.531, -2.309], [-3.079, -1.088, -2.309], [-4.618, -2.177, -2.309], [-6.157, -5.442, -2.309], [-7.696, -2.177, -2.309], [-6.157, 3.265, -2.309], [-1.539, -2.177, -2.309], [-3.079, -5.442, -2.309], [-4.618, 2.177, -2.309], [-6.157, -1.088, -2.309], [-3.079, -4.354, -0.77], [-1.539, 1.088, -0.77], [-3.079, 0.0, -0.77], [-4.618, -3.265, -0.77], [-6.157, 0.0, -0.77], [-7.696, -3.265, -0.77], [0.0, 0.0, -0.77], [-1.539, -3.265, -0.77], [-6.157, -4.354, -0.77], [-4.618, 1.088, -0.77], [-1.539, -2.177, 0.77], [-3.079, -5.442, 0.77], [-4.618, -6.531, 0.77], [-3.079, -1.088, 0.77], [-4.618, 2.177, 0.77], [-6.157, -1.088, 0.77], [-7.696, -2.177, 0.77], [-6.157, 3.265, 0.77], [-4.618, -2.177, 0.77], [-6.157, -5.442, 0.77], [0.0, 0.0, 2.309], [-1.539, -3.265, 2.309], [-3.079, -4.354, 2.309], [-1.539, 1.088, 2.309], [-6.157, -4.354, 2.309], [-4.618, 1.088, 2.309], [-6.157, 0.0, 2.309], [-7.696, -3.265, 2.309], [-3.079, 0.0, 2.309], [-4.618, -3.265, 2.309], [-7.696, -2.177, 3.848], [-6.157, 3.265, 3.848], [-1.539, -2.177, 3.848], [-3.079, -5.442, 3.848], [-4.618, -2.177, 3.848], [-6.157, -5.442, 3.848], [-4.618, 2.177, 3.848], [-6.157, -1.088, 3.848], [-4.618, -6.531, 3.848], [-3.079, -1.088, 3.848], [-6.158, 0.011, 5.385], [-7.694, -3.267, 5.378], [-0.004, 0.007, 5.375], [-1.547, -3.266, 5.392], [-3.073, 0.006, 5.387], [-4.618, -3.254, 5.391], [-6.153, -4.346, 5.4], [-4.609, 1.092, 5.38], [-3.084, -4.351, 5.377], [-1.544, 1.1, 5.398], [-6.161, 3.222, 6.865], [-3.078, -5.468, 6.893], [-4.613, 2.178, 6.929], [-7.711, -2.195, 6.938], [-4.597, -2.167, 6.953], [-3.075, -1.083, 6.93], [-6.167, -1.106, 6.944], [-1.554, -2.18, 6.956], [-4.619, -6.548, 6.989], [-6.153, -5.435, 7.004], [0.0, -0.043, 8.372], [-6.194, 0.113, 8.34], [-3.052, -4.372, 8.403], [-4.638, 1.073, 8.419], [-6.162, -4.136, 8.405], [-7.741, -3.252, 8.448], [-4.574, -3.246, 8.454], [-4.585, -7.652, 8.498], [-1.546, -3.214, 8.523], [-3.071, 0.089, 8.438], [-3.084, -6.817, 10.448], [-5.364, 2.144, 10.468], [-3.43, -2.628, 10.57], [-6.215, -0.912, 10.94], [-5.921, -4.887, 11.272], [-1.176, -1.419, 13.065], [-2.843, -5.922, 13.571], [-6.306, -0.018, 14.101], [-7.634, -4.36, 14.173], [-4.977, -2.788, 14.951], [-3.613, 1.519, 15.224], [-4.058, -5.568, 16.395], [-2.42, -1.24, 16.132], [-9.05, -4.05, 17.164], [-7.476, 0.359, 17.232], [-4.828, 1.93, 18.222], [-6.303, -2.531, 17.959]]}}], "run_times": ["structure search with the learned potential PET-MAD, 2 runs (120 to 151 atoms): 729 to 846 s each on 16 vCPUs (AMD EPYC).", "r²SCAN relaxation in our DFT code, 2 runs (120 to 151 atoms): 68 to 338 s each on 16 vCPUs (Intel Xeon).", "r²SCAN single point in our DFT code (120 atoms): 269 s on 16 vCPUs (Intel Xeon).", "r²SCAN single point in our DFT code (151 atoms): 254 s on 16 vCPUs (Intel Xeon)."]}